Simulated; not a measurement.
{"formula": "TlCoPaS3", "space_group": "Cmcm", "property": "relaxed structure and formation energy", "method": {"name": "r²SCAN", "program": "dft", "known_error": "On compounds of Pa to Cm in our tests, with or without rVV10, it missed over 50 measured formation enthalpies by 0.07 to 0.08 eV per atom and 147 volumes by 2.2% on average. Its competing phases and elements may have used any of our builds. Put on one zero, their energies agreed within 0.13 meV per atom in nine of ten, but about one magnetic run in fifty ended in another state."}, "notes": ["A learned potential took the relaxation's first steps, and DFT finished it. No distortion of lower symmetry was looked for, except any that an order of spins or orbitals brings, so the crystal may be unstable against one.", "The values with spin–orbit coupling rest on a further run, with no atom moved and the spins started along c. All the others leave it out. With Pa to Cm we haven't tested the coupling's effect on the formation energy against measurement, and it can differ much between functionals and between programs.", "The hull is built from a list of measured and predicted phases of these elements, in the same method. Most of those were relaxed by a learned potential and then loosely by DFT, which in a few left the potential's cell as it was.", "In our tests the cohesive energies of 22 transition metals missed by 0.4 eV per atom on average, and a compound carries its elements' errors in proportion.", "In our tests the cohesive energies of Th to Cm missed by up to 1 eV per atom.", "Without spin–orbit coupling, which lowers free atoms of Tl, Pb, Bi and Po, the cohesive energy is too high.", "A label such as S1 counts that element's sites, in the structure's order.", "Our list of phases has no other structure of this formula, so none was compared.", "Few compounds of Pa have been made, so a missing competing phase is likelier than usual.", "A partly filled 5f shell has several states in r²SCAN, and a calculation can end in one that is up to 0.1 eV per atom above the lowest, with another gap and another ranking of the magnetic orders.", "The moments on protactinium are the spins alone, without the orbital moment, which opposes the spin and is usually as large or larger. The real moments on protactinium, and their order, may be quite different, or they may vanish.", "Protactinium has no stable isotope, so this crystal is radioactive.", "Without a U, r²SCAN can turn an insulating sulfide or selenide with moments into a metal, as r²SCAN did GaV₄S₈ in our tests, though most such metals had no gap in HSE06 either.", "r²SCAN can give a metal moments that are too large, or that the real one lacks, and can choose the wrong order.", "r²SCAN puts the magnetic metals Cr, Fe and Co too low in energy beside many of their compounds, so this crystal's energy above the hull may be too high."], "caution": "Some of these results are doubtful; see the notes after them.", "structure": {"cell": {"a": 3.804, "b": 14.631, "c": 10.099}, "sites": [["Tl", "4c", 0, 0.2535, 0.25], ["Co", "4c", 0, 0.5332, 0.25], ["Pa", "4a", 0, 0, 0], ["S", "4c", 0, 0.9378, 0.25], ["S", "8f", 0, 0.3757, 0.5669]], "relaxed_in": "r²SCAN", "before_relaxation": {"source": "a calculated one from the Alexandria database", "space_group": "Cmcm", "cell": {"a": 3.79, "b": 14.687, "c": 10.09}, "sites": [["Tl", "4c", 0, 0.2524, 0.25], ["Co", "4c", 0, 0.5301, 0.25], ["Pa", "4a", 0, 0, 0], ["S", "4c", 0, 0.9392, 0.25], ["S", "8f", 0, 0.3777, 0.5691]]}}, "values": {"formation_energy_eV_per_atom": -1.192, "energy_above_hull_meV_per_atom": 1, "cohesive_energy_eV_per_atom": 4.87, "band_gap_eV": 0.0, "states_at_fermi_level_per_eV_per_atom": 0.24, "unenhanced_sommerfeld_coefficient_mJ_per_K2_per_mol_of_atoms": 0.57, "density_g_per_cm3": 6.98, "volume_Å3_per_atom": 23.42, "magnetic_order": "ferrimagnetic", "kind_of_order_is_decided_in_this_method": false, "net_moment_μB_per_formula_unit": 1.0, "formation_energy_with_spin_orbit_eV_per_atom": -1.17, "band_gap_with_spin_orbit_eV": 0.0, "states_at_fermi_level_with_spin_orbit_per_eV_per_atom": 0.26, "dimensions_of_bonding": 3, "is_polar": false, "nearest_neighbours_Å": {"Co–S": 2.28, "Pa–S": 2.68, "Tl–S": 3.26}, "neighbours": {"Tl": "8 S (4 at 3.26, 2 at 3.30 and 2 at 3.67 Å)", "Co": "4 S (2 at 2.28 and 2 at 2.36 Å) and 4 Pa at 3.20 Å [CoS₄ tetrahedron]", "Pa": "6 S (2 at 2.68 and 4 at 2.72 Å), 4 Co at 3.20 Å and 2 Pa at 3.80 Å [PaS₆ octahedron]", "S1": "2 Co at 2.36 Å (107° apart), 2 Pa at 2.68 Å and 2 Tl at 3.30 Å", "S2": "1 Co at 2.28 Å, 2 Pa at 2.72 Å and 3 Tl (2 at 3.26 and 1 at 3.67 Å)"}, "shortest_distances_of_other_pairs_Å": {"Tl–Co": 3.74, "Tl–Tl": 3.8, "Co–Co": 3.8}, "lowest_mixture_of_other_formulas": [{"formula": "TlPaS3", "space_group": "R-3", "share_of_atoms": 0.833, "formation_energy_eV_per_atom": -1.431, "structure_is_from": "OQMD"}, {"formula": "Co", "share_of_atoms": 0.167}], "energy_above_that_mixture_meV_per_atom": 1}, "notes_on_the_results": {"notes": ["The states at the Fermi level are averaged over about 0.1 eV. Its bands overlap so little that this average may be what gives it most of them, so they and the Sommerfeld coefficient are only rough.", "Through its 8 S, Tl shares faces with 2 Tl, edges with 4 Tl, 3 Co and 6 Pa, and corners with 4 Co and 4 Pa. Through its 4 S, Co shares edges with 3 Tl and 4 Pa, and corners with 4 Tl and 2 Co (Co–S–Co 107°). Through its 6 S, Pa shares edges with 6 Tl, 4 Co and 2 Pa, and corners with 4 Tl and 2 Pa (Pa–S–Pa 140°).", "The formation energy is relative to hcp Tl, ferromagnetic fcc Co (lower in r²SCAN than its usual form), tetragonal Pa and orthorhombic S₈.", "The magnetic order is undecided, since the lowest states are too close to rank with confidence.", "It has no gap, as the valence and conduction bands overlap, by at least 0.18 eV. r²SCAN puts the filled 5f levels of protactinium too high and the empty ones too low, which can close a gap, and then makes its magnetic order unreliable.", "With spin–orbit coupling it has no gap, as the valence and conduction bands, of both spins together, overlap by at least 0.16 eV. Without it there is none, as they overlap by at least 0.18 eV. The two overlaps come from different k-points, so a change in them needn't all be the coupling's."]}, "run_times": {"relaxation_and_ground_state": ["The learned potential PET-OMat, first guess at the structure, which DFT may not use (12 atoms): 9 s on 4 vCPUs (Intel Xeon).", "r²SCAN single point, 2 runs (12 atoms, spin-polarised): 46 s (48 k-points) and 83 s (120 k-points, light settings) on 4 vCPUs (Intel Xeon).", "r²SCAN single point (12 atoms, 144 k-points, spin-polarised, light settings): 23 s on 16 vCPUs (Intel Xeon).", "r²SCAN relaxation, 3 runs (spin-polarised): from 22 s (12 atoms, 144 k-points, 7 steps) to 66 s (24 atoms, 216 k-points, 2 steps) on 16 vCPUs, summing to 2.0 min.", "r²SCAN single point, 5 runs (12 atoms, light settings): from 14 s (120 k-points) to 51 s (120 k-points, spin-polarised) on 4 vCPUs (Intel Xeon), summing to 2.4 min.", "r²SCAN single point, 14 runs (spin-polarised, light settings): from 9 s (12 atoms, 144 k-points) to 2.0 min (24 atoms, 72 k-points) on 16 vCPUs, summing to 9.6 min.", "r²SCAN single point with band energies, 5 runs (12 atoms, 432 k-points, spin-polarised): from 17 s (bands at 15 k-points) to 40 s (bands at 168 k-points) on 16 vCPUs, summing to 2.3 min.", "r²SCAN single point with density of states (12 atoms, 80 k-points, 640-point k-mesh for the density of states, spin-polarised): 14 s on 16 vCPUs (AMD EPYC).", "r²SCAN+SOC single point with density of states (12 atoms, 80 k-points, 640-point k-mesh for the density of states): 47 s on 16 vCPUs (AMD EPYC).", "r²SCAN+SOC single point with band energies (12 atoms, 80 k-points, bands at 18 k-points): 18 s on 16 vCPUs (AMD EPYC).", "Together these used 4.5 vCPU-hours."]}}